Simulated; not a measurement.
{"formula": "Ba2Pb", "space_group": "Pnma", "property": "effective masses", "method": {"name": "r²SCAN without spin–orbit coupling or phonons, as the bare bands' conductivity masses, averaged over each edge's carriers at 300 K", "program": "The DFT code and BoltzTraP2 26.3.1", "known_error": "In our tests against HSE06 with spin–orbit coupling, r²SCAN's mean masses were 8% off for the electrons of 12 semiconductors and 13% off for the holes of nine, which were mostly too light."}, "notes": ["A carrier's mass is the harmonic mean over directions.", "The distance to the next band is the least at one k-point, among the states within 0.1 eV of the edge.", "Spin–orbit coupling on its heavy atoms can change the masses markedly.", "The remaining notes are on the crystal's structure and ground state.", "The ground state's two gaps alone don't show whether spin–orbit coupling has inverted the bands.", "Without spin–orbit coupling, the gap in r²SCAN of a compound of Pb, Bi or Po can be far wider than the real one, as it is in PbTe and Bi₂Te₃."], "caution": "Some of these results are doubtful; see the notes after them.", "values": {"electron_mass_mₑ": 0.31, "electron_masses_by_direction_mₑ": {"along b": 0.16, "along a": 0.52, "along c": 0.69}, "electron_density_of_states_mass_mₑ": 0.35, "effective_density_of_conduction_states_at_300_K_per_cm3": 5.2e+18, "conduction_bottom_at": "Γ", "distance_to_the_next_conduction_band_eV": 0.3, "hole_mass_mₑ": 0.36, "hole_masses_by_direction_mₑ": {"along b": 0.15, "along c": 0.98, "along a": 1.2}, "hole_density_of_states_mass_mₑ": 0.55, "effective_density_of_valence_states_at_300_K_per_cm3": 1e+19, "valence_top_at": "Γ", "distance_to_the_next_valence_band_eV": 0.07}, "structure": {"cell": {"a": 8.855, "b": 5.741, "c": 10.702}, "sites": [["Ba", "4c", 0.0184, 0.25, 0.1791], ["Ba", "4c", 0.1547, 0.25, 0.5806], ["Pb", "4c", 0.2491, 0.25, 0.8995]], "relaxed_in": "r²SCAN", "starting_structure": "a calculated one from the Materials Project"}, "ground_state": {"method": "r²SCAN", "program": "dft", "energy_above_hull_meV_per_atom": 0, "magnetic_order": "none"}, "notes_on_the_results": {"notes": ["Spin–orbit coupling may invert these bands, which would make these masses false."]}, "run_times": {"this_property": ["r²SCAN single point with band energies, 6 runs (12 atoms, 54 k-points): from 12 s (bands at 28 k-points) to 30 s (bands at 320 k-points) on 16 vCPUs (AMD EPYC), summing to 2.1 min.", "BoltzTraP2, band interpolation and Boltzmann transport (12 atoms, 6 bands, 514 irreducible k-points): 9 s on 4 vCPUs (AMD EPYC).", "Together these used 34 vCPU-minutes."]}}